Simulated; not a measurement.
{"formula": "MnSbTe4", "space_group": "C2/m", "property": "relaxed structure and formation energy", "method": {"name": "r²SCAN+rVV10", "program": "dft", "known_error": "On layered crystals in our tests, it missed measured formation enthalpies by 0.08 eV per atom and volumes by 1.9% on average. Its competing phases and elements may have used any of our builds. Put on one zero, their energies agreed within 0.13 meV per atom in nine of ten, but about one magnetic run in fifty ended in another state."}, "notes": ["A learned potential took the relaxation's first steps, and DFT finished it. No distortion of lower symmetry was looked for, except any that an order of spins or orbitals brings, so the crystal may be unstable against one.", "The values with spin–orbit coupling rest on a further run, with no atom moved and the spins started along c. All the others leave it out.", "The hull is built from a list of measured and predicted phases of these elements, in the same method. Most of those were relaxed by a learned potential and then loosely by DFT, which in a few left the potential's cell as it was.", "In our tests the cohesive energies of 22 transition metals missed by 0.4 eV per atom on average, and a compound carries its elements' errors in proportion.", "The states at the Fermi level are averaged over about 0.1 eV.", "A label such as Te1 counts that element's sites, in the structure's order.", "Our list of phases has no other structure of this formula, so none was compared.", "r²SCAN+rVV10 can give a metal moments that are too large, or that the real one lacks, and can choose the wrong order."], "structure": {"cell": {"a": 13.778, "b": 4.046, "c": 7.244, "beta": 120.49}, "sites": [["Mn", "2a", 0, 0, 0], ["Sb", "2d", 0, 0.5, 0.5], ["Te", "4i", 0.1412, 0, 0.8335], ["Te", "4i", 0.3699, 0, 0.7279]], "relaxed_in": "r²SCAN+rVV10", "before_relaxation": {"source": "a calculated one from the Alexandria database", "space_group": "C2/m", "cell": {"a": 15.563, "b": 3.897, "c": 7.166, "beta": 116.69}, "sites": [["Mn", "2a", 0, 0, 0], ["Sb", "2d", 0, 0.5, 0.5], ["Te", "4i", 0.1224, 0, 0.8312], ["Te", "4i", 0.3857, 0, 0.7448]]}}, "values": {"formation_energy_eV_per_atom": -0.2, "energy_above_hull_meV_per_atom": 59, "cohesive_energy_eV_per_atom": 2.91, "band_gap_eV": 0.0, "states_at_fermi_level_per_eV_per_atom": 0.49, "unenhanced_sommerfeld_coefficient_mJ_per_K2_per_mol_of_atoms": 1.15, "density_g_per_cm3": 6.56, "volume_Å3_per_atom": 29.0, "magnetic_order": "ferromagnetic", "kind_of_order_is_decided_in_this_method": true, "net_moment_μB_per_formula_unit": 2.94, "formation_energy_with_spin_orbit_eV_per_atom": -0.202, "band_gap_with_spin_orbit_eV": 0.0, "states_at_fermi_level_with_spin_orbit_per_eV_per_atom": 0.48, "dimensions_of_bonding": 2, "is_polar": false, "nearest_neighbours_Å": {"Mn–Te": 2.76, "Sb–Te": 2.99}, "neighbours": {"Mn": "6 Te at 2.76 Å [MnTe₆ octahedron, angles 86 to 94°]", "Sb": "6 Te at 2.99 Å [SbTe₆ octahedron, angles 83 to 97°]", "Te1": "1 Mn at 2.76 Å and 2 Sb at 2.99 Å", "Te2": "2 Mn at 2.76 Å and 1 Sb at 2.99 Å"}, "lowest_mixture_of_other_formulas": [{"formula": "MnTe2", "space_group": "P-3m1", "share_of_atoms": 0.5, "formation_energy_eV_per_atom": -0.41, "structure_is_by_analogy": true}, {"formula": "Sb2Te3", "space_group": "R-3m", "share_of_atoms": 0.417, "formation_energy_eV_per_atom": -0.128, "structure_is_from": "the Materials Project"}, {"formula": "Te", "share_of_atoms": 0.083}], "energy_above_that_mixture_meV_per_atom": 59}, "notes_on_the_results": {"notes": ["Through its 6 Te, Mn shares edges with 2 Mn and 4 Sb. Through its 6 Te, Sb shares edges with 4 Mn and 2 Sb.", "The strongest bonds, judged by their lengths, form layers, and the shortest contact between those is Te–Te at 3.40 Å.", "The formation energy is relative to antiferromagnetic δ-Mn (lower in r²SCAN+rVV10 than its usual form), rhombohedral Sb and trigonal Te.", "The MnTe₂ in the mixture lies 5 meV per atom below a measured form, which is in space group Pa-3 (COD 1011352)."]}, "run_times": {"relaxation_and_ground_state": ["The learned potential PET-OMat, first guess at the structure, which DFT may not use (6 atoms): 7 s on 4 vCPUs (Intel Xeon).", "r²SCAN+rVV10 single point (6 atoms, 48 k-points, spin-polarised): 11 s on 4 vCPUs (AMD EPYC).", "r²SCAN+rVV10 single point, 15 runs (spin-polarised, light settings): from 8 s (6 atoms, 288 k-points) to 28 s (24 atoms, 90 k-points) on 16 vCPUs (AMD EPYC), summing to 3.3 min.", "r²SCAN+rVV10 relaxation, 8 runs (spin-polarised): from 17 s (6 atoms, 225 k-points, 6 steps) to 96 s (24 atoms, 144 k-points, 5 steps) on 16 vCPUs (AMD EPYC), summing to 6.0 min.", "r²SCAN+rVV10 single point with band energies (6 atoms, 576 k-points, bands at 386 k-points, spin-polarised): 25 s on 16 vCPUs (AMD EPYC).", "r²SCAN+rVV10 single point with density of states (6 atoms, 135 k-points, 1,080-point k-mesh for the density of states, spin-polarised): 13 s on 16 vCPUs (AMD EPYC).", "r²SCAN+rVV10+SOC single point with density of states (6 atoms, 135 k-points, 1,080-point k-mesh for the density of states): 47 s on 16 vCPUs (AMD EPYC).", "Together these used 2.9 vCPU-hours."]}}